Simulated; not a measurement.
{"conductor": "Co (fcc)", "space_group": "Fm-3m (225)", "shape": "a free-standing (100) film", "atoms_in_the_bare_cut's_repeat": "Co17", "nominal_thickness_nm_at_PBEsol's_lattice": 2.94, "series": ["The (100) films of Co (fcc)", "Conductors' bare films of about 3 nm in thickness"], "about": "The ballistic conductance counts the channels that are open along the current, with the atoms at rest. It's the most that this perfect periodic structure could pass, with ideal contacts, and isn't a resistivity: a real line conducts far less once it's longer than a mean free path, and roughness can scatter its surface's states most.", "method": "Plane-wave PAW DFT in VASP, in PBEsol, r²SCAN and RPBE, at 450 eV, with the datasets Co, about 15 Å of vacuum and no dipole correction. The structure is PBEsol's, and in r²SCAN and RPBE it's scaled evenly to that method's own bulk volume, without being relaxed again. The self-consistent run, which gives the work function, has a Gaussian smearing of 0.06 eV, and k-points that span 60 Å or more. In its fixed potential we took the bands and their slopes at 190 k-points in PBEsol. Our own script then continued each level linearly across its cell of that mesh, found the chemical potential at 300 K, and averaged the number of open channels over the electrons' energies. The bulk's values are calculated likewise, along the same direction. The nominal thickness is that of a layer that holds the conductor's atoms at the bulk's mean volume for an atom. The excess energy is at 0 K, over as much of the bulk crystal as its atoms make. 1 fΩ m² is 10⁻¹⁵ Ω m², and one quantum is 77.5 µS.", "structure_found_by": "It's a flat cut through the crystal. It keeps PBEsol's bulk lattice along its plane, in the shortest repeat. PBEsol relaxed all its atoms, both as cut and from a shaken start with no symmetry. The shaken one ended no lower, to within 6 meV, so PBEsol then relaxed the other. Longer repeats and other packings weren't searched, so it needn't be the lowest form, and a real film might reconstruct or break up. PBEsol's relaxation has 0.1 eV of smearing, and k-points that span 40 Å or more. With those it also tried a start with parallel moments and one with mixed signs, and larger moments where a start didn't settle. As in the bulk, it was relaxed with moments, and the lowest state was kept. The other methods start from its moments. Each method's final run also started from larger moments, whose state is taken, with no further relaxation, if it's over 3 meV lower. Another magnetic order may be lower still.", "tests": "Our sums gave free electrons' exact conductance within 1% in one, two and three dimensions, but they can miscount at a node or a small gap, usually upwards, unless the mesh there is very fine. Several metals' bulk conductances are within about 1% of those that a second code, our DFT code, gave by another method, and CoSi's and CuAl2's within 3%. A finer mesh moved most tested bulks' by at most about 1%. In seven films, of Cu, Ru, Mo, NiAl, MoP, CoSi and NbAs, a cutoff of 600 eV, 5 Å more vacuum, denser k-points or a finer mesh for the bands moved r²SCAN's conductance by at most 1.1%, its excess energy by 0.4% and its work function by 0.03 eV (0.7%). ", "lab_check": "The conductance hasn't been checked against measurements. The work functions missed our check, on 24 clean faces of ten elements, in films of 1.5 nm or more, against Derry, Kern and Worth's recommended values (as arXiv:1902.07811 quotes them). On average r²SCAN's were 0.28 eV (5.9%) off, PBEsol's 0.20 eV (4.2%) and RPBE's 0.41 eV (8.7%), mostly too low, where our mark was 5%. Their changes between faces were 38 to 43% off, against a mark of 35%, though about 89% had the right sign.", "doubts": ["Some of these results are doubtful; see the notes after them."], "results": {"PBEsol": {"ballistic_conductance_along": {"[011]": {"in_quanta_of_2e2_over_h_per_nm_of_width": 54.9, "per_area_of_the_cross_section_per_fOhm_m2": 1.44, "the_bulk's_per_fOhm_m2": 1.66, "over_the_bulk's": 0.869, "quanta_with_the_chemical_potential_shifted_by_eV": {"-0.2": 52.6, "-0.1": 54.3, "+0.1": 56.8, "+0.2": 57.2}, "percent_in_the_up_spin": 36, "conductivity_over_the_bulk's_if_all_states_had_one_lifetime": 0.837}, "[001]": {"in_quanta_of_2e2_over_h_per_nm_of_width": 57.3, "per_area_of_the_cross_section_per_fOhm_m2": 1.51, "the_bulk's_per_fOhm_m2": 1.74, "over_the_bulk's": 0.866, "quanta_with_the_chemical_potential_shifted_by_eV": {"-0.2": 54.9, "-0.1": 56.8, "+0.1": 58.4, "+0.2": 57.4}, "percent_in_the_up_spin": 32, "conductivity_over_the_bulk's_if_all_states_had_one_lifetime": 0.837}}, "density_of_states_at_the_chemical_potential_per_eV_and_atom_of_the_conductor": 1.16, "the_bulk's_density_of_states": 1.17, "work_function_eV": 4.78, "excess_energy_eV_per_atom": 0.129, "excess_energy_per_nominal_surface_J_m2": 2.94, "moments_in_the_atoms'_spheres_muB": {"least": 1.59, "most": 1.81, "sum": 27.75}}, "r²SCAN": {"lengths_scaled_by": 1.0144, "ballistic_conductance_along": {"[011]": {"in_quanta_of_2e2_over_h_per_nm_of_width": 47.6, "per_area_of_the_cross_section_per_fOhm_m2": 1.23, "the_bulk's_per_fOhm_m2": 1.3, "over_the_bulk's": 0.95, "quanta_with_the_chemical_potential_shifted_by_eV": {"-0.2": 47.2, "-0.1": 47.1, "+0.1": 47.6, "+0.2": 49.4}, "percent_in_the_up_spin": 46, "conductivity_over_the_bulk's_if_all_states_had_one_lifetime": 0.905}, "[001]": {"in_quanta_of_2e2_over_h_per_nm_of_width": 46.5, "per_area_of_the_cross_section_per_fOhm_m2": 1.21, "the_bulk's_per_fOhm_m2": 1.26, "over_the_bulk's": 0.958, "quanta_with_the_chemical_potential_shifted_by_eV": {"-0.2": 46.2, "-0.1": 46.0, "+0.1": 46.7, "+0.2": 48.6}, "percent_in_the_up_spin": 43, "conductivity_over_the_bulk's_if_all_states_had_one_lifetime": 0.905}}, "density_of_states_at_the_chemical_potential_per_eV_and_atom_of_the_conductor": 0.65, "the_bulk's_density_of_states": 0.623, "work_function_eV": 4.35, "excess_energy_eV_per_atom": 0.111, "excess_energy_per_nominal_surface_J_m2": 2.45, "moments_in_the_atoms'_spheres_muB": {"least": 1.84, "most": 1.98, "sum": 32.14}}, "RPBE": {"lengths_scaled_by": 1.0254, "ballistic_conductance_along": {"[011]": {"in_quanta_of_2e2_over_h_per_nm_of_width": 54.0, "per_area_of_the_cross_section_per_fOhm_m2": 1.39, "the_bulk's_per_fOhm_m2": 1.59, "over_the_bulk's": 0.869, "quanta_with_the_chemical_potential_shifted_by_eV": {"-0.2": 50.6, "-0.1": 52.2, "+0.1": 55.6, "+0.2": 55.2}, "percent_in_the_up_spin": 37, "conductivity_over_the_bulk's_if_all_states_had_one_lifetime": 0.865}, "[001]": {"in_quanta_of_2e2_over_h_per_nm_of_width": 56.0, "per_area_of_the_cross_section_per_fOhm_m2": 1.44, "the_bulk's_per_fOhm_m2": 1.64, "over_the_bulk's": 0.875, "quanta_with_the_chemical_potential_shifted_by_eV": {"-0.2": 51.7, "-0.1": 53.8, "+0.1": 57.5, "+0.2": 55.8}, "percent_in_the_up_spin": 33, "conductivity_over_the_bulk's_if_all_states_had_one_lifetime": 0.865}}, "density_of_states_at_the_chemical_potential_per_eV_and_atom_of_the_conductor": 1.21, "the_bulk's_density_of_states": 1.24, "work_function_eV": 4.37, "excess_energy_eV_per_atom": 0.101, "excess_energy_per_nominal_surface_J_m2": 2.19, "moments_in_the_atoms'_spheres_muB": {"least": 1.69, "most": 1.87, "sum": 29.24}}}, "agreement_on_the_conductance_per_area": {"[011]": {"range_across_methods_as_percent_of_their_mean": 15, "it_is": "below the bulk's in every method"}, "[001]": {"range_across_methods_as_percent_of_their_mean": 22, "it_is": "below the bulk's in every method"}}, "inside_the_film": {"about": "In PBEsol. The shares of the conductance along [011] weigh each state by its projections on the atoms' spheres, which favour d orbitals.", "layers": 17, "spacings_of_the_top_layers_in_the_bulk_and_here_A": [[1.731, 1.663], [1.731, 1.757], [1.731, 1.725]], "percent_of_the_conductance_by_layer_from_the_top": [["Co", 6.3], ["Co", 5.5], ["Co", 5.8], ["Co", 5.6], ["Co", 5.9], ["Co", 5.8], ["Co", 6.1], ["Co", 6.0], ["Co", 6.0], ["Co", 6.0], ["Co", 6.1], ["Co", 5.8], ["Co", 5.9], ["Co", 5.6], ["Co", 5.8], ["Co", 5.5], ["Co", 6.3]], "surface_states": {"about": "States with over three quarters of their weight within 5 Å of the outermost atoms. We haven't tested which of them are topological.", "percent_of_the_conductance": 4, "percent_of_the_atoms_that_lie_there": 35}}, "structure_in_PBEsol": {"repeat_A": [[2.4482, 0.0, 0.0], [0.0, 2.4482, 0.0]], "currents'_directions": {"[011]": [1.0, 0.0, 0.0], "[001]": [0.707, 0.707, 0.0]}, "atoms_A": [["Co", 0.0, 0.0, 7.542], ["Co", 1.224, 1.224, 9.205], ["Co", 0.0, 0.0, 10.961], ["Co", 1.224, 1.224, 12.686], ["Co", 0.0, 0.0, 14.422], ["Co", 1.224, 1.224, 16.153], ["Co", 0.0, 0.0, 17.887], ["Co", 1.224, 1.224, 19.619], ["Co", 0.0, 0.0, 21.35], ["Co", 1.224, 1.224, 23.081], ["Co", 0.0, 0.0, 24.813], ["Co", 1.224, 1.224, 26.547], ["Co", 0.0, 0.0, 28.278], ["Co", 1.224, 1.224, 30.014], ["Co", 0.0, 0.0, 31.739], ["Co", 1.224, 1.224, 33.495], ["Co", 0.0, 0.0, 35.158]], "their_moments_muB": [1.81, 1.59, 1.62, 1.59, 1.61, 1.6, 1.61, 1.61, 1.61, 1.61, 1.61, 1.6, 1.61, 1.59, 1.62, 1.59, 1.81]}, "notes_on_the_results": {"doubts": ["A start with moments didn't settle or gave no result, so a lower magnetic state may be missed."]}, "run_times": ["PBEsol relaxation of a bulk crystal, in VASP, 2 runs (1 atoms): 10 to 25 s each on 16 vCPUs (AMD EPYC).", "PBEsol bands of a bulk crystal, in VASP (1 atoms): 62 s on 16 vCPUs (AMD EPYC).", "r²SCAN relaxation of a bulk crystal, in VASP, 2 runs (1 atoms): 33 to 88 s each on 16 vCPUs (AMD EPYC, Intel Xeon).", "r²SCAN bands of a bulk crystal, in VASP (1 atoms): 615 s on 16 vCPUs (Intel Xeon).", "RPBE relaxation of a bulk crystal, in VASP, 2 runs (1 atoms): 8 to 26 s each on 16 vCPUs (AMD EPYC, Intel Xeon).", "RPBE bands of a bulk crystal, in VASP (1 atoms): 93 s on 16 vCPUs (AMD EPYC).", "PBEsol relaxation of a film, in VASP, 3 runs (17 atoms): 661 to 4,233 s each on 16 vCPUs (AMD EPYC).", "PBEsol single point of a film, in VASP, 4 runs (17 atoms): 477 to 6,982 s each on 16 vCPUs (AMD EPYC, Intel Xeon).", "PBEsol bands of a film, in VASP (17 atoms): 4,077 s on 16 vCPUs (AMD EPYC).", "PBEsol single point of a bulk crystal, in VASP (1 atoms): 51 s on 16 vCPUs (AMD EPYC).", "r²SCAN bands of a film, in VASP (17 atoms): 11,692 s on 16 vCPUs (Intel Xeon).", "r²SCAN single point of a film, in VASP (17 atoms): 16,081 s on 16 vCPUs (AMD EPYC).", "r²SCAN single point of a bulk crystal, in VASP (1 atoms): 177 s on 16 vCPUs (AMD EPYC).", "RPBE bands of a film, in VASP (17 atoms): 4,475 s on 16 vCPUs (AMD EPYC).", "RPBE single point of a film, in VASP (17 atoms): 1,859 s on 16 vCPUs (Intel Xeon).", "RPBE single point of a bulk crystal, in VASP (1 atoms): 46 s on 16 vCPUs (AMD EPYC)."]}